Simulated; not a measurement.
{"formula": "Mn2Pd3Pt4", "space_group": "C2/m", "property": "magnetic moments under pressure", "method": {"name": "r²SCAN, from cells of slightly less and more volume with the shape and atoms relaxed, at 0 K", "program": "dft", "known_error": "In our tests of r²SCAN on three strongly magnetic metals, the net moment's fall with pressure was within 12% of the measured one in two of them, but three times too small in YFe₂, and in 29 crystals whose d ln m/d ln V was 1 or more, another meta-GGA found no magnetic order in half, and typically differed by a factor of two in the rest."}, "notes": ["The values leave out spin–orbit coupling.", "The remaining notes are on the crystal's structure and ground state.", "A non-collinear magnetic order, of which none was calculated, may be lower.", "r²SCAN can give a metal moments that are too large, or that the real one lacks, and can choose the wrong order."], "structure": {"cell": {"a": 8.748, "b": 3.931, "c": 8.267, "beta": 108.74}, "sites": [["Mn", "4i", 0.335, 0, 0.7789], ["Pd", "2a", 0, 0, 0], ["Pd", "4i", 0.3325, 0, 0.4474], ["Pt", "4i", 0.0039, 0, 0.6693], ["Pt", "4i", 0.3324, 0, 0.1094]], "relaxed_in": "r²SCAN", "starting_structure": "a calculated one from the Alexandria database"}, "values": {"log_moment_slope_with_log_volume": 0.39, "hydrostatic_bulk_modulus_GPa": 196}, "ground_state": {"method": "r²SCAN", "program": "dft", "energy_above_hull_meV_per_atom": 25, "magnetic_order": "antiferromagnetic"}, "notes_on_the_results": {"notes": ["With 2% less and more volume (steps of 0.02 in ln V), and the shape and atoms relaxed, in the same magnetic order, the pressure changes by +4.13 and −3.72 GPa, which is a bulk modulus of 196 GPa. Each 1% of volume changes a by 0.36%, b by 0.33% and c by 0.33%, and the angles too.", "The integral of the spin density's size, which is 1.04 μB per atom, changes by −0.80% when squeezed and by +0.76% when stretched, so d ln m/d ln V is 0.39."]}, "run_times": {"this_property": ["r²SCAN relaxation in a fixed cell, 9 runs (9 atoms, 675 k-points, spin-polarised): from 62 s to 2.7 min (both of those: 3 steps) on 16 vCPUs, summing to 13 min."]}}